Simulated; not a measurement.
{"formula": "CaSiO3", "space_group": "P-1", "property": "point defect", "of": {"defect": "Er on Ca's site", "site": ["Ca", "2i", 0.0289, 0.2509, 0.0054]}, "method": {"name": "r²SCAN supercell at one k-point, searched from several starting structures in PBEsol, corrected for its size, and set against HSE06's band edges, with the 4f electrons of Er held in the core, as many as Er³⁺ has", "program": "VASP 6.6.1, with our DFT code for the band edges and the permittivity, and pydefect 0.10.1 for the correction", "known_error": "This sort of defect wasn't checked systematically, but donors' levels deeper than 0.1 eV were 0.4 eV from measured ones on average, and anion vacancies' 0.6 eV; any level at which the 4f shell of Er gains or loses an electron is missing, and so is any charge that needs one; formation energies were 0.5 eV off for Schottky and Frenkel pairs, nearly all in halides, and a like calculation of neutral oxygen vacancies was 0.8 eV off."}, "notes": ["The 4f electrons of Er are held in the core, so any band edge, level or trapping that they would bring is left out.", "The remaining notes are on the crystal's structure and ground state.", "The gap in r²SCAN is typically 20 to 30% too narrow, by our tests."], "caution": "Some of these results are doubtful; see the notes after them.", "values": {"host_band_gap_eV": 6.66, "stable_charges": null, "transition_levels": [{"charges": "+1/0", "above_valence_band_eV": null, "below_conduction_band_eV": null}, {"charges": "0/-1", "above_valence_band_eV": null, "below_conduction_band_eV": null}], "formation_energy_with_fermi_level_at_valence_band_top_eV": {"+1": -4.08, "0": null, "-1": 8.1}, "formation_energy_with_fermi_level_in_mid_gap_eV": -0.75, "growth_for_these_energies": {"favours_the_defect": "most", "chemical_potentials_from_elements_at_0_K_eV": {"Er": -3.18, "Ca": -2.39}, "in_equilibrium_with": ["elemental Si", "solid Er₂SiO₅ from the Materials Project", "solid Er₂Si₂O₇ from the Materials Project"]}, "unpaired_electrons_outside_4f_shells": {"+1": 0, "0": 1, "-1": 0}}, "structure": {"cell": {"a": 7.075, "b": 7.32, "c": 7.925, "alpha": 103.42, "beta": 95.33, "gamma": 90.05}, "sites": [["Ca", "2i", 0.0289, 0.2509, 0.0054], ["Ca", "2i", 0.2602, 0.9235, 0.6996], ["Ca", "2i", 0.2633, 0.4293, 0.7039], ["Si", "2i", 0.2302, 0.5462, 0.3152], ["Si", "2i", 0.2308, 0.1119, 0.3149], ["Si", "2i", 0.4434, 0.7763, 0.103], ["O", "2i", 0.0346, 0.5634, 0.1983], ["O", "2i", 0.0357, 0.036, 0.1963], ["O", "2i", 0.2348, 0.1266, 0.5183], ["O", "2i", 0.2358, 0.6328, 0.5199], ["O", "2i", 0.2724, 0.3208, 0.2801], ["O", "2i", 0.2998, 0.731, 0.9288], ["O", "2i", 0.3298, 0.2267, 0.9021], ["O", "2i", 0.4063, 0.6293, 0.2296], ["O", "2i", 0.4075, 0.9877, 0.2273]], "relaxed_in": "r²SCAN", "starting_structure": "a measured one from the Crystallography Open Database"}, "ground_state": {"method": "r²SCAN", "program": "our DFT code", "energy_above_hull_meV_per_atom": 0, "magnetic_order": "none"}, "notes_on_the_results": {"notes": ["Charges from +1 to −1 were calculated, in a supercell of 60 atoms whose images lie 9.5 Å apart. There, at one mean-value k-point, away from Γ, VASP relaxed 14 defect structures with PBEsol, and then, with r²SCAN, the best at each charge that the defect held. A relaxation stops, often at its first step in the second functional, once it is predicted to gain under 4 meV more in the first or 8 meV in the second, and that gain is counted. One that runs out of steps may have up to 50 meV left. The size correction (after Kumagai and Oba) uses a static permittivity of 6.8 to 7.3 by axis. Of three sites it is on the one that is lowest at a charge of +1, by 0.01 and 0.15 eV in PBEsol. Its other charges were started only there, and on another site its levels may differ.", "Aligned by the mean electrostatic potential, HSE06's valence-band top lies 0.80 eV below r²SCAN's, and its conduction-band bottom 0.30 eV above r²SCAN's, whose gap is 5.56 eV with the supercell's settings. Unless it is said below, a deep level stays put while those edges move, so its depth changes by that edge's shift.", "At a charge of +1, it has 7 O at 2.26 to 2.50 Å, where Ca had 7 O at 2.34 to 2.60 Å. At a charge of −1, it has 6 O at 2.22 to 2.34 Å, where Ca had 7 O at 2.34 to 2.60 Å (of which 1 O is now 3.81 Å away), and one O atom has moved 1.3 Å away from the defect's site. At a charge of 0 the defect has the localised electron. 48% of its orbital is on one Er, with 20% in all on two Ca nearby. The Er's 7 bonds to O, of 2.26 to 2.50 Å, change by between −0.03 and +0.08 Å. Farther out, one O at 4.31 Å moves most, by 0.39 Å.", "The following capture's numbers are only for information, and aren't settled, since the energy of one of its two charges isn't. At a charge of 0 the defect can capture a hole from the valence-band top, which frees 6.05 eV. The atoms then move, by 3.8 amu^½ Å in mass-weighted distance, and give 1.51 eV to phonons, so the emission peaks at 4.53 eV. Of that relaxation, 0.46 eV is the correction for the cell's size, mostly for the ions' polarisation beyond it. The motion and its forces are only those within the cell. By the forces that set off that motion, the phonons' mean energy is 56 meV, and so the Huang–Rhys factor is 27. That makes the band 0.69 eV wide at half its height in the cold, and 0.77 eV at 300 K. The two states' parabolas cross 3.4 eV up, which is the classical barrier to capture without light. Any error in HSE06's gap passes into these energies.", "At a charge of 0 the electron is loosely trapped. In our tests such ones came out up to 1.1 eV deeper than in HSE06, so that charge's energy and levels aren't settled.", "These numbers aren't settled, and are only for information. The charges that came out stable are +1, 0 and −1. With the Fermi level at the valence-band top, the formation energy came out at 1.97 eV at a charge of 0. A localised carrier's energy is from an orbital of the distorted cell without it, and moves with its band edge from r²SCAN to HSE06. Counted from the valence-band top, the runs put the level (+1/0) at 6.05 eV and the level (0/−1) at 6.14 eV.", "O₂ is taken as no richer than at 1000 K and 1 bar, and all else is at 0 K. With the Fermi level less than 4.08 eV above the valence-band top its energy is below zero, so it would form until it had pushed the Fermi level back.", "Only the nearest neighbours are listed, so longer bonds may be left out. HSE06 often makes so wide a gap too narrow, by a few tenths of an eV or, in the widest, by over 2 eV, so levels may lie further from one edge or both than is given, and one just inside the true gap may be missed. The edges' error also passes into the formation energies of charged states, and of those with a shallow or localised carrier."]}, "run_times": {"this_property": ["Our DFT code, r²SCAN single point (30 atoms, 24 k-points): 17 s on 4 vCPUs (AMD EPYC).", "Our DFT code, HSE06 single point with band energies (30 atoms, 18 k-points, bands at 1 k-point): 2.3 min on 16 vCPUs (AMD EPYC).", "Our DFT code, r²SCAN single point with band energies (30 atoms, 48 k-points, bands at 4 k-points): 10 s on 16 vCPUs (AMD EPYC).", "Our DFT code, r²SCAN DFPT Γ-point phonons, permittivity and Born charges with their ground state (30 atoms, 24 k-points, further k-points of its own for the field's response): 79 s on 16 vCPUs (Intel Xeon).", "pydefect, finite-size charge corrections, 16 runs: 2 s each on 4 vCPUs (Intel Xeon), summing to 32 s.", "Its runs, timed or not, include those on the perfect crystal, and any on an element, but not those behind its hull of competing phases."]}}